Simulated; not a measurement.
{"formula": "Rb4Ce3PrS8", "space_group": "R-3m", "property": "relaxed structure and formation energy", "method": {"name": "r²SCAN+rVV10", "program": "our DFT code", "known_error": "On compounds with a large volume per atom in our tests, it missed measured formation enthalpies by 0.06 eV per atom and volumes by 1.7% on average. Its competing phases and elements may have used any of our builds. Put on one zero, their energies agreed within 0.13 meV per atom in nine of ten, but about one magnetic run in fifty ended in another state."}, "notes": ["A learned potential took the relaxation's first steps, and DFT finished it. No distortion of lower symmetry was looked for, except any that an order of spins or orbitals brings, so the crystal may be unstable against one.", "The hull is built from a list of measured and predicted phases of these elements, in the same method. Most of those were relaxed by a learned potential and then loosely by DFT, which in a few left the potential's cell as it was.", "A label such as Rb1 counts that element's sites, in the structure's order.", "The formation energy is relative to bcc Rb, fcc Ce, double hcp Pr and orthorhombic S₈.", "Our list of phases has no other structure of this formula, so none was compared.", "Pr is calculated as trivalent, with its 4f electrons held in the core, so their moment and levels are left out. Its PAW file is pslibrary's, regenerated with an added f projector that was set by agreement with VASP.", "Holding 4f in the core leaves false steps in formation energy from one lanthanide to the next. The energy above the hull mostly cancels these steps. r²SCAN leaves the 4f electron of trivalent Ce at the Fermi level, which can make an insulator a metal. A partly filled 4f shell has several states in r²SCAN, and a calculation can end in one that is up to 0.1 eV per atom above the lowest. A frozen 4f shell overstates the lanthanides' contraction. In our r²SCAN tests against measured cells, insulators' volumes were typically 2% too large with Pr or Nd and 1 to 2% too small with Dy to Tm, against 0.5% too large with Y, La or Lu.", "Beside the open 4f shell of trivalent Ce, Eu or Yb, the gap in r²SCAN+rVV10 usually opens at the 4f levels, and was 4 to 8 times too narrow in our tests on five oxides.", "r²SCAN+rVV10 can choose the wrong magnetic order, or give one to a crystal that really has none.", "The moment on Ce is the spin alone, without the orbital moment, which opposes the spin and is usually larger."], "caution": "Some of these results are doubtful; see the notes after them.", "structure": {"cell": {"a": 8.482, "c": 22.825}, "sites": [["Rb", "3a", 0, 0, 0], ["Rb", "9e", 0.5, 0, 0], ["Ce", "9d", 0.5, 0, 0.5], ["Pr", "3b", 0, 0, 0.5], ["S", "6c", 0, 0, 0.2329], ["S", "18h", 0.1666, 0.8334, 0.0999]], "relaxed_in": "r²SCAN+rVV10", "before_relaxation": {"source": "a calculated one from the Alexandria database", "space_group": "R-3m", "cell": {"a": 8.504, "c": 23.059}, "sites": [["Rb", "3a", 0, 0, 0], ["Rb", "9e", 0.5, 0, 0], ["Ce", "9d", 0.5, 0, 0.5], ["Pr", "3b", 0, 0, 0.5], ["S", "6c", 0, 0, 0.2317], ["S", "18h", 0.1657, 0.8343, 0.1011]]}}, "values": {"formation_energy_eV_per_atom": -2.126, "energy_above_hull_meV_per_atom": 0, "band_gap_eV": 0.8, "density_g_per_cm3": 4.06, "volume_Å3_per_atom": 29.62, "magnetic_order_without_the_4f_moments_of_Pr": "ferrimagnetic", "kind_of_order_is_decided_in_this_method": false, "net_moment_without_the_4f_moments_of_Pr_μB_per_formula_unit": 1.0, "dimensions_of_bonding": 3, "is_polar": false, "nearest_neighbours_Å": {"Ce–S": 2.88, "Pr–S": 2.88, "Rb–S": 3.34}, "neighbours": {"Rb1": "6 S at 3.34 Å [RbS₆ octahedron, angles 79 to 101°]", "Rb2": "6 S at 3.35 Å [RbS₆ octahedron, angles 79 to 101°]", "Ce": "6 S at 2.88 Å [CeS₆ octahedron, angles 85 to 95°]", "Pr": "6 S at 2.88 Å [PrS₆ octahedron, angles 85 to 95°]", "S1": "3 Ce at 2.88 Å and 3 Rb at 3.35 Å", "S2": "2 Ce at 2.88 Å, 1 Pr at 2.88 Å and 3 Rb (1 at 3.34 and 2 at 3.35 Å)"}, "lowest_mixture_of_other_formulas": [{"formula": "RbCeS2", "space_group": "R-3m", "share_of_atoms": 0.75, "formation_energy_eV_per_atom": -2.128, "structure_is_from": "the Materials Project"}, {"formula": "RbPrS2", "space_group": "R-3m", "share_of_atoms": 0.25, "formation_energy_eV_per_atom": -2.118, "structure_is_from": "the Materials Project"}], "energy_above_that_mixture_meV_per_atom": 0}, "notes_on_the_results": {"notes": ["Through its 6 S, Ce shares edges with 4 Ce and 2 Pr. Through its 6 S, Pr shares edges with 6 Ce. That count leaves out Rb.", "The magnetic order is undecided, since the lowest states are too close to rank with confidence.", "The magnetic order is in doubt, since the runs that ranked the orders may have filled the orbitals differently.", "Whether the band gap is direct is left open, since the calculated cell is nearly 4 copies of a smaller one, whose bands it folds together."]}, "run_times": {"relaxation_and_ground_state": ["The learned potential PET-OMat, first guess at the structure, which DFT may not use (16 atoms): 8 s on 4 vCPUs (AMD EPYC).", "Our DFT code, r²SCAN+rVV10 single point (16 atoms, 25 k-points, spin-polarised): 2.8 min on 4 vCPUs (AMD EPYC).", "Our DFT code, r²SCAN+rVV10 single point, 7 runs (spin-polarised): from 52 s (16 atoms, 50 k-points, light settings) to 2.6 min (16 atoms, 108 k-points) on 16 vCPUs, summing to 11 min.", "Our DFT code, r²SCAN+rVV10 relaxation (16 atoms, 50 k-points, spin-polarised, 6 steps): 2.5 min on 16 vCPUs (AMD EPYC).", "Our DFT code, r²SCAN+rVV10 single point (16 atoms, 50 k-points, light settings): 7 s on 4 vCPUs (AMD EPYC).", "Our DFT code, r²SCAN+rVV10 single point, 2 runs (32 atoms, spin-polarised): 51 s (32 k-points, light settings) and 2.5 min (54 k-points) on 16 vCPUs (Intel Xeon).", "Our DFT code, r²SCAN+rVV10 single point with band energies, 2 runs (16 atoms, 108 k-points, spin-polarised): 94 s (bands at 11 k-points) and 1.7 min (bands at 113 k-points) on 16 vCPUs (AMD EPYC).", "Together these used 5.6 vCPU-hours."]}}